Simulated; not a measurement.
{"formula": "ZnSe", "space_group": "P6_3mc", "property": "phonon spectrum", "method": {"name": "harmonic phonons by finite displacements in r²SCAN", "program": "The DFT code for the forces and phonopy 4.13 for the interpolation, with our own scripts for the force constants and sums", "known_error": "In our tests of r²SCAN on insulators without moments, the highest optical frequency at Γ, without any longitudinal shift, was typically 1.3% from the measured one (91 crystals) and the entropy at 298 K 1.2% (62), with nine in ten within about 6 and 4%, but one soft polar mode was 30% too low."}, "notes": ["The force constants are from frozen waves at 8 distinct wavevectors, on a superlattice that is at least 13 Å across.", "The LO–TO splitting is from Born charges and ε∞ found by perturbation theory with r²SCAN.", "The optical frequencies at Γ are without the shift of the longitudinal modes.", "The sums over the modes are given whether or not the crystal survives to each temperature, and leave out anharmonicity and thermal expansion.", "An instability between the calculated wavevectors could be missed, as could a weak one to a uniform strain.", "The Debye temperature is that of a Debye spectrum with the same mean frequency, and can lie far from the usual one, which rests on the sound waves.", "The dispersion's lines are in the reciprocal axes of the conventional cell, and run from Γ up to the wave that doubles the primitive cell. A point with * is interpolated, which is least sure for the lowest branches, and can make a real mode imaginary. At ζ = 0 the longitudinal modes have their shift for that direction.", "The remaining notes are on the crystal's structure and ground state.", "The gap in r²SCAN is typically 20 to 30% too narrow, by our tests."], "structure": {"cell": {"a": 4, "c": 6.57}, "sites": [["Zn", "2b", "1/3", "2/3", 0], ["Se", "2b", "1/3", "2/3", 0.374]], "relaxed_in": "r²SCAN", "starting_structure": "a measured one from the Crystallography Open Database"}, "values": {"has_imaginary_modes": false, "highest_frequency_cm-1": 249, "optical_frequencies_at_gamma_cm-1": [55, 55, 173, 202, 202, 203, 206, 206, 214], "highest_longitudinal_frequency_at_gamma_cm-1": 249, "frequencies_at_zone_boundary_cm-1": {"A": [44, 44, 44, 44, 115, 115, 203, 203, 203, 203, 237, 237], "M": [54, 71, 79, 91, 150, 178, 194, 207, 207, 207, 217, 222], "L": [67, 67, 68, 68, 175, 175, 206, 206, 207, 207, 215, 215]}, "dispersion_cm-1": {"(ζ, 0, 0)": {"ζ = 0": [0, 0, 0, 55, 55, 173, 202, 202, 203, 206, 214, 248], "ζ = 1/8*": [25, 26, 53, 59, 74, 166, 202, 203, 204, 206, 215, 245], "ζ = 1/4": [44, 49, 68, 91, 101, 164, 199, 203, 204, 206, 221, 239], "ζ = 3/8*": [52, 69, 72, 93, 134, 179, 188, 206, 206, 206, 221, 229], "ζ = 1/2": [54, 71, 79, 91, 150, 178, 194, 207, 207, 207, 217, 222]}, "(ζ, ζ, 0)": {"ζ = 0": [0, 0, 0, 55, 55, 173, 202, 202, 203, 206, 214, 248], "ζ = 1/6*": [55, 60, 78, 92, 105, 165, 194, 203, 207, 210, 221, 234], "ζ = 1/4": [76, 79, 89, 94, 135, 175, 180, 204, 212, 214, 219, 223], "ζ = 1/3*": [86, 88, 88, 92, 155, 155, 195, 195, 214, 214, 218, 222], "ζ = 1/2": [54, 71, 79, 91, 150, 178, 194, 207, 207, 207, 217, 222]}, "(0, 0, ζ)": {"ζ = 0": [0, 0, 0, 55, 55, 173, 202, 202, 206, 206, 214, 249], "ζ = 1/8*": [13, 13, 31, 54, 54, 168, 202, 202, 205, 205, 217, 248], "ζ = 1/4*": [26, 26, 53, 53, 61, 155, 202, 202, 205, 205, 223, 246], "ζ = 3/8*": [36, 36, 50, 50, 89, 137, 202, 202, 204, 204, 230, 242], "ζ = 1/2": [44, 44, 44, 44, 115, 115, 203, 203, 203, 203, 237, 237]}}, "density_of_states": {"bin_width_cm-1": 20, "percent_of_modes": [0, 1, 5, 18, 10, 1, 2, 5, 7, 5, 35, 10, 1]}, "mean_frequency_cm-1": 154, "mean_frequency_by_element_cm-1": {"Zn": 146, "Se": 161}, "debye_temperature_of_the_mean_frequency_K": 295, "widest_gap_cm-1": 0, "zero_point_energy_meV_per_atom": 28.6, "vibrational_free_energy_meV_per_atom": {"50 K": 28, "100 K": 23, "200 K": 2, "298 K": -30, "600 K": -173, "1000 K": -421}, "vibrational_entropy_J_per_K_mol_atoms": {"50 K": 4.6, "100 K": 13.2, "200 K": 26.9, "298 K": 36.1, "600 K": 53.0, "1000 K": 65.7}, "isochoric_heat_capacity_J_per_K_mol_atoms": {"50 K": 8.2, "100 K": 16.6, "200 K": 22.2, "298 K": 23.7, "600 K": 24.6, "1000 K": 24.8}, "isochoric_specific_heat_at_298_K_J_per_g_K": 0.328, "mean_on_site_force_constant_N_per_m": {"Zn": 99, "Se": 140}, "rms_displacement_along_one_axis_at_298_K_Å": {"Zn": 0.112, "Se": 0.096}, "rms_displacement_along_one_axis_at_0_K_Å": {"Zn": 0.048, "Se": 0.042}, "rms_displacement_by_axis_at_298_K_Å": {"Zn": {"c": 0.111, "perpendicular to c": 0.112}, "Se": {"c": 0.093, "perpendicular to c": 0.097}}}, "measured": ["Measured on ZnSe (F-43m): Debye temperature 276 K.", "Measured on ZnSe (F-43m): Debye temperature 273 K (from elastic constants, from measured elastic constants).", "Measured on ZnSe (F-43m): heat capacity 49 J/(mol K) (300 K).", "Measured on ZnSe (F-43m): heat capacity 49 J/(mol K) (polycrystal, CVD).", "Measured on ZnSe (zinc blende, F-43m): highest zone-centre phonon 205 cm⁻¹ (powder, 300 K, Raman scattering).", "Measured on ZnSe (F-43m): standard entropy 16.8 cal/(mol K) (298 K).", "Measured: zone-centre LO phonon 31.8 meV, or 256 cm⁻¹ (wurtzite, 4 K)."], "ground_state": {"method": "r²SCAN", "program": "dft", "energy_above_hull_meV_per_atom": 0, "magnetic_order": "none"}, "notes_on_the_results": {"notes": ["The zone's boundary is listed only where a wave doubles the cell. The softest mode there has 52% of its kinetic energy on Se and 48% on Zn, and moves the atoms mostly perpendicular to c.", "The spectrum has no gap wider than 6 cm⁻¹."]}, "run_times": {"this_property": ["r²SCAN single point, 15 runs: from 8 s (4 atoms, 384 k-points) to 37 s (8 atoms, 192 k-points) on 4 vCPUs (AMD EPYC), summing to 6.7 min.", "r²SCAN single point, 14 runs (16 atoms, 96 k-points): 22 to 37 s each on 16 vCPUs (AMD EPYC), summing to 6.1 min.", "r²SCAN DFPT permittivity and Born charges with their ground state (4 atoms, 196 k-points, further k-points of its own for the field's response): 24 s on 4 vCPUs (AMD EPYC).", "phonopy, phonon spectrum and thermal properties from given force constants (4 atoms): 1 s on 4 vCPUs (AMD EPYC).", "phonopy, phonon density of states from given force constants (4 atoms): 1 s on 4 vCPUs (AMD EPYC).", "phonopy, phonon dispersion from given force constants (4 atoms): 1 s on 4 vCPUs (AMD EPYC).", "Together these used 2.1 vCPU-hours."]}}